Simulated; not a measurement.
{"formula": "GaP", "space_group": "F-43m", "property": "the optical frequencies, with the atoms that move in each", "method": {"name": "lattice dynamics at Γ, starting from the crystal as relaxed in vdW-DF-cx", "program": "VASP 6.6.1", "run_in": "vdW-DF-cx", "as_run": ["VASP calculated the vibrations at Γ from displacements in vdW-DF-cx, for the relaxed crystal."], "in_general": "The harmonic frequencies at the zone centre of the primitive cell are calculated in the ground state's own method and magnetic order, for a metal or an insulator. They leave out the longitudinal shift, anharmonicity and the rest of the zone, so they can't show that a crystal is stable. Against 15 or more crystals' measurements, r²SCAN's and HSE06's highest frequency was typically 2 or 3% off, more if soft. Our DFT code gives the force constants, or VASP the forces on displaced atoms, from which our own scripts take them. The scripts impose the crystal's symmetry and the acoustic sum rule, and find the modes."}, "notes": ["VASP calculated the vibrations at Γ from displacements in vdW-DF-cx, for the relaxed crystal."], "structure": {"cell": {"a": 5.457}, "sites": [["Ga", "4a", 0, 0, 0], ["P", "4c", 0.25, 0.25, 0.25]], "relaxed_in": "vdW-DF-cx", "starting_structure": "a measured one from the Crystallography Open Database"}, "values": {"lowest_optical_vibration_at_Γ_in_cm⁻¹": 354, "highest_vibration_at_Γ_without_the_longitudinal_shift_in_cm⁻¹": 354}, "notes_on_the_results": {"notes": ["Optical vibrations at Γ in cm⁻¹: 354 (×3). Its kinetic energy is 69% P and 31% Ga. In a polar crystal these are the transverse frequencies.", "Each element's frequency in cm⁻¹, if one of its atoms moved in every primitive cell, all in step, with the other atoms held, as a root mean square over sites and directions: Ga 197 and P 295. That leaves out the forces between an atom and its own copies, the nearest 3.9 Å away, so an atom that moved alone could be far faster. The root mean square of all the frequencies at Γ, with the three acoustic ones as zero, is 251 cm⁻¹."]}, "run_times": {"this_calculation": ["VASP, vdW-DF-cx forces in one displaced cell for Γ phonons, 2 runs (2 atoms, 7×7×7 k-mesh): 17 to 19 s each on 16 vCPUs (AMD EPYC)."]}}